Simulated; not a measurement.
{"formula": "CoVTe4", "space_group": "P2/m", "property": "Bader charges", "method": {"name": "r²SCAN+rVV10, with Bader's analysis of the density", "program": "our DFT code", "known_error": "In our tests on over 100 crystals, our DFT code's and VASP's mean charges of an element differed by 0.01 e in the median, and by about 0.3 e at most, in perchlorates, where our DFT code's match a calculation with all the electrons."}, "notes": ["Sites are numbered by element in the order of the structure's list, and are given only where an element's atoms differ by 0.05 e or more.", "A Bader charge is not an oxidation state: in a salt it's usually smaller, and in an alloy it also counts how the atoms share the space.", "Our own script averages the atoms' charges, and gives any maximum of the density on a bond between two like atoms of a non-metal or metalloid to those atoms.", "Electrons between the atoms, as in an electride, count as an atom's unless the density has a maximum there.", "The values leave out spin–orbit coupling.", "The remaining notes are on the crystal's structure and ground state.", "r²SCAN+rVV10 can give a metal moments that are too large, or that the real one lacks, and can choose the wrong order."], "caution": "The crystal's structure or ground state is in some doubt; see the notes after the results.", "values": {"mean_charges_e": {"Co": 0.17, "V": 1.1, "Te": -0.32}, "charges_of_unlike_sites_e": {"Te1": -0.41, "Te2": -0.22}, "mean_basin_volumes_Å3": {"Co": 12.0, "V": 11.6, "Te": 30.7}}, "structure": {"cell": {"a": 5.977, "b": 3.709, "c": 6.604, "beta": 91.36}, "sites": [["Co", "1a", 0, 0, 0], ["V", "1f", 0, 0.5, 0.5], ["Te", "2m", 0.2594, 0, 0.3225], ["Te", "2n", 0.2372, 0.5, 0.8518]], "relaxed_in": "r²SCAN+rVV10", "starting_structure": "a calculated one from the Alexandria database"}, "ground_state": {"method": "r²SCAN+rVV10", "program": "our DFT code", "energy_above_hull_meV_per_atom": 114, "magnetic_order": "antiferromagnetic", "kind_of_order_is_decided_in_this_method": false}, "notes_on_the_results": {"notes": ["The remaining notes are on the crystal's structure and ground state.", "The magnetic order is undecided, since the lowest states are too close to rank with confidence."]}, "run_times": {"this_property": ["Our DFT code, r²SCAN+rVV10 single point with Bader charges (12 atoms, 288 k-points, spin-polarised): 70 s on 16 vCPUs (Intel Xeon)."]}}